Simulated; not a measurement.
{"formula": "Sc6Co2Si", "space_group": "Immm", "property": "optical response and colour of a metal", "method": {"name": "r²SCAN", "program": "dft", "known_error": "In our tests on 21 metals, its reflectance near 633 nm missed the measured one by 4 percentage points in the median, but by 19 to 28 in copper, TiN and AuAl₂, and in an earlier test by 38 in VN."}, "notes": ["The spectrum is that of independent particles, without local fields or spin–orbit coupling. The free electrons' damping isn't calculated, but taken as 0.1 eV. The transitions between bands are smeared by 0.1 eV, and their lifetimes, which would smooth peaks and dips, are left out.", "A reflectance is a flat surface's at normal incidence, and the colour is that of its mirror reflection in daylight. They and ε are means over polarisations. The film is free-standing and has that mean ε, and the sunlight is AM1.5G. The sphere is far smaller than the wavelength, and a value for a range is a mean over photon energy.", "The lowest plasmon is taken as the first energy at which ε₁ rises through zero with an ε₂ under 2, or under 5 if that zero is sharp. The strongest peak of energy loss can lie far higher. Over 8 eV ε₁ often grazes zero, so the plasmon can be many eV wide, and another zero could have counted. Its energy hasn't been tested against measurement.", "The remaining notes are on the crystal's structure and ground state.", "r²SCAN puts the magnetic metals Cr, Fe and Co too low in energy beside many of their compounds, so one that has been made can seem unstable, most of all where that element is among its competing phases."], "values": {"unscreened_plasma_energy_of_free_electrons_eV": 1.6, "least_unscreened_plasma_energy_over_polarisations_eV": 1.14, "polarisation_of_plasmon_and_onset": "along a", "lowest_plasmon_eV": 14.31, "interband_onset_eV": null, "reflectance_percent": {"450 nm": 55, "550 nm": 54, "633 nm": 54, "650 nm": 55}, "permittivity_at_633_nm": {"ε1": 1.4, "ε2": 22}, "interband_ε2": {"0.5 eV": 51, "0.75 eV": 49, "1 eV": 37, "1.25 eV": 30, "1.5 eV": 27, "2 eV": 22, "3 eV": 14, "5 eV": 7.8}, "colour_CIELAB": {"L*": 78, "a*": 1, "b*": 0, "C*": 1}, "sunlight_absorbed_by_an_opaque_piece_percent": 44, "daylight_through_a_10_nm_film_percent": 22, "width_of_hyperbolic_range_eV": 0.0, "absorption_of_a_small_sphere_in_water_um2_per_um3": {"400 to 700 nm": 14, "700 to 1350 nm": 4.6}, "mean_interband_ε2_from_800_to_2500_nm": 38}, "structure": {"cell": {"a": 8.692, "b": 8.708, "c": 9.04}, "sites": [["Sc", "8l", 0, 0.3001, 0.2386], ["Sc", "8m", 0.1922, 0, 0.1738], ["Sc", "8n", 0.2771, 0.3183, 0], ["Co", "4g", 0, 0.1626, 0], ["Co", "4i", 0, 0, 0.3798], ["Si", "2b", 0, 0.5, 0.5], ["Si", "2d", 0.5, 0, 0.5]], "relaxed_in": "r²SCAN", "starting_structure": "a calculated one from the Alexandria database"}, "ground_state": {"method": "r²SCAN", "program": "dft", "energy_above_hull_meV_per_atom": 37, "magnetic_order": "none"}, "notes_on_the_results": {"notes": ["The free electrons' plasma energy is 1.60 eV (1.8 along a, 1.1 along b and 1.8 along c). The plasmon is given for light polarised along a, where the crystal conducts best. That polarisation's ε₁ first rises through zero at 0.20 eV, but with an ε₂ of 115 that is too damped to count as a plasmon. The lowest zero that is sharp, or has little loss, is the plasmon at 14.31 eV.", "For light polarised along a, the ε₂ of the transitions between bands is already over 1 at 0.3 eV, the lowest energy that is looked at, so no onset is given. A clear window, in which it stays under 1 just above the plasmon, is looked for only where the plasmon lies under 5 eV.", "At 633 nm, by axis, ε is 3.8 + 21i along a, 2.3 + 22i along b and −2.0 + 23i along c. Depending on the polarisation, it reflects 52% along a, 53% along b and 58% along c, a contrast of 6 points.", "The absorption of a small sphere of it in water has no strong, clear peak between 0.5 and 5 eV, but rises to 68 μm² per μm³ by 5 eV. The sphere's plasmon needs ε₁ near −3.5 and a small ε₂.", "From 1.67 eV to 2.41 eV, ε₁ is negative for one polarisation and positive for another, and that is the widest of several such stretches. But to count as hyperbolic it has to be larger in size than ε₂ in both, and no such range is 0.05 eV wide. Within that stretch it comes nearest at 1.84 eV, where ε is 4.9 + 20i along a, 3.6 + 24i along b and −4.0 + 26i along c."]}, "run_times": {"this_property": ["r²SCAN single point with independent-particle optics (18 atoms, 192 k-points, 48-point k-mesh for the optics, 284 bands, k·p interpolation between the k-points): 59 s on 16 vCPUs (AMD EPYC)."]}}